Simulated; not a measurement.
{"formula": "La5SbSe4", "space_group": "Immm", "property": "Mössbauer parameters", "of": {"nucleus": "121Sb"}, "method": {"name": "r²SCAN+rVV10", "program": "dft", "known_error": "In our tests its isomer shifts missed 16 measured ones by 0.5 mm/s on average, and its quadrupole couplings missed 83 measured ones of various elements, three of them Sb's, by 10% in the median."}, "notes": ["The parameters are for atoms at rest. Velocities are for the γ ray of 37.13 keV. The coupling is eQVzz, for the ground level's tabulated quadrupole moment Q of −543 mb (Stone, IAEA, INDC(NDS)-0833, 2021).", "The isomer shift is against InSb, from the density at the nucleus by a straight line that is fitted to the measured shifts of 16 sites. In our tests that line put InSb itself at +0.47 mm/s, and not at zero. How well it ranks similar crystals hasn't been tested.", "Spin–orbit coupling is left out, which can move the gradients at and beside Sb. In our tests it moved some heavy elements' by next to nothing, and Bi's in Bi₂Se₃ by over half."], "structure": {"cell": {"a": 4.369, "b": 6.185, "c": 21.802}, "sites": [["La", "2a", 0, 0, 0], ["La", "4i", 0, 0, 0.1997], ["La", "4i", 0, 0, 0.3944], ["Sb", "2d", 0.5, 0, 0.5], ["Se", "4j", 0.5, 0, 0.1007], ["Se", "4j", 0.5, 0, 0.297]], "relaxed_in": "r²SCAN+rVV10", "starting_structure": "a calculated one from the Alexandria database"}, "values": {"sites": {"Sb": {"isomer_shift_mm_per_s": 1.13, "quadrupole_coupling_mm_per_s": 0.72, "Vzz_1e21_V_per_m2": -1.63, "asymmetry": 0.72, "Vzz_axis": "along b (towards a neighbouring La)"}}}, "ground_state": {"method": "r²SCAN+rVV10", "program": "dft", "energy_above_hull_meV_per_atom": 11, "magnetic_order": "none"}, "notes_on_the_results": {"notes": ["By Löwdin's projections, Sb's valence shell holds 1.49 s and 3.85 p electrons, of which the p orbital along the axis of Vzz holds 1.28 electrons, and the two across it 1.28 each on average. These counts move charge from anions to cations, so they compare only between sites with like neighbours, and to about 0.03 electron. In our tests an imbalance of under 0.2 electron followed the gradient poorly. In a few test crystals an s electron was worth about −19 mm/s of shift, and a p electron +1."]}, "run_times": {"this_property": ["r²SCAN+rVV10 single point with electric field gradients, 2 runs (10 atoms): 21 s (675 k-points) and 49 s (1,620 k-points) on 16 vCPUs (AMD EPYC).", "r²SCAN+rVV10 single point (10 atoms, 336 k-points): 18 s on 16 vCPUs (AMD EPYC).", "Together these used 23 vCPU-minutes."]}}